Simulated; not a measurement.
{"formula": "AlBr3", "space_group": "P2_1/c", "property": "Bader charges", "method": {"name": "r²SCAN+rVV10, with Bader's analysis of the density", "program": "our DFT code", "known_error": "In our tests on over 100 crystals, our DFT code's and VASP's mean charges of an element differed by 0.01 e in the median, and by about 0.3 e at most, in perchlorates, where our DFT code's match a calculation with all the electrons."}, "notes": ["A Bader charge is not an oxidation state: in a salt it's usually smaller, and in an alloy it also counts how the atoms share the space.", "Our own script averages the atoms' charges, and gives any maximum of the density on a bond between two like atoms of a non-metal or metalloid to those atoms.", "The remaining notes are on the crystal's structure and ground state.", "A real form can lie above another if it is made at high pressure or temperature. DFT can also misrank two forms, as r²SCAN puts rutile above anatase, and hcp Co above bcc.", "Another structure of this formula may hold other molecules, as an isomer does, and then isn't a form of the same compound.", "In a crystal of molecules, the gap in r²SCAN+rVV10 was typically 35 to 45% narrower than by G₀W₀ in our tests."], "values": {"mean_charges_e": {"Al": 2.35, "Br": -0.78}, "mean_basin_volumes_Å3": {"Al": 5.5, "Br": 40.8}}, "structure": {"cell": {"a": 7.436, "b": 6.894, "c": 10.069, "beta": 96.84}, "sites": [["Al", "4e", 0.2012, 0.0952, 0.0494], ["Br", "4e", 0.0784, 0.5713, 0.3475], ["Br", "4e", 0.251, 0.0923, 0.5058], ["Br", "4e", 0.4116, 0.5874, 0.6693]], "relaxed_in": "r²SCAN+rVV10", "starting_structure": "a measured one from the Crystallography Open Database"}, "ground_state": {"method": "r²SCAN+rVV10", "program": "our DFT code", "energy_above_hull_meV_per_atom": 26, "magnetic_order": "none"}, "notes_on_the_results": {"notes": ["The remaining notes are on the crystal's structure and ground state.", "Its volume ends 6% smaller than in the measured structure from which it began. The calculation leaves out thermal and zero-point expansion.", "The crystal lies 26 meV per atom above another structure of this formula, one built by analogy with a form of InBr₃, in space group C2/m."]}, "run_times": {"this_property": ["Our DFT code, r²SCAN+rVV10 single point with Bader charges (16 atoms, 72 k-points): 14 s on 16 vCPUs (Intel Xeon)."]}}